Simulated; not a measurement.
{"property": "migration barrier, by several methods", "host": "ZnO", "host_structure": "wurtzite", "defect": "interstitial Ag", "charge": 1, "unpaired_electrons": 0, "definition": "The highest point of the lowest path that was found on which the guest can travel without end in at least one direction, counted from the defect's lowest form (a form is a relaxed local minimum), at a fixed charge and spin. As for diffusion in equilibrium, the path needn't pass through that form, though a guest that starts there has to get out of it first. The guest may take a host atom's site while that atom stays beside it (within 3.3 Å for the lowest form, unless the path has a lower one, and about 4.7 Å on the way, or 0.3 Å more in the larger cell). It leaves out the energy to form the defect, and any trapping at others. That path is r²SCAN's, for travel within the (0 0 1) plane. A rough first look in r²SCAN tried the charges +2, +1 and 0, and set aside +2 and 0, for which it had no lowest form that held its carriers. This one was taken as the only one left. It needn't be the stable one at a given Fermi level.", "in_every_method": "The structures are r²SCAN's, in fixed supercells on the host's r²SCAN lattice, and the other methods' values are at those. A method shares the doubts of those that it builds on. There is no zero-point, thermal or spin–orbit term, and the two functionals have no added dispersion term. The values are for supercells with no spin polarisation, and a state with opposite moments on two parts of the defect can be lower. A charged cell has a uniform background, and no correction, which would nearly cancel in a barrier.", "check_against_measurements": "The only measured barriers of interstitials in oxides were of H, Li and He in TiO₂, SnO₂ and In₂O₃. The methods agreed far better with each other than with those. The search can miss a lower form or path, which no later method would mend, and a measured barrier can include trapping or be along a harder direction.", "methods": [{"method": "r²SCAN", "program": "dft", "how": "Plane-wave PAW DFT, on the host's r²SCAN lattice, with the supercell fixed and all atoms free. Forms were relaxed from many starts and joined by climbing-image elastic bands, in r²SCAN at 420 eV, in 96 sites with one mean-value k-point. The search then went on from its low forms and hops in 300 sites with one mean-value k-point. In all it took 70 relaxations and 56 bands in r²SCAN. r²SCAN's barrier is from single points on the deciding structures, at 520 eV with 2×2×2 k-points. Those runs were made earlier, and aren't among the times below.", "known_error": "It missed 5 measured barriers in oxides by 0.42 eV on average (at worst 1.16 too low).", "barrier_eV": 0.41}, {"method": "HSE06", "program": "dft", "how": "r²SCAN's value, plus the change from r²SCAN to HSE06 in self-consistent single points, in 96 sites at 520 eV with one mean-value k-point.", "known_error": "It missed 5 measured barriers in oxides by 0.44 eV on average (at worst 1.17 too low).", "barrier_eV": 0.41}, {"method": "RPA+ on r²SCAN's orbitals", "program": "dft", "how": "r²SCAN's value, plus the change from r²SCAN to exact exchange with random-phase correlation and a local short-range correction, evaluated once on r²SCAN's orbitals. That is for the whole cell of 96 sites at 500 eV, without the cores' correlation, at the one k-point (½, ½, 0).", "known_error": "It missed 5 measured barriers in oxides by 0.47 eV on average (at worst 1.16 too low). Another k-point moved its change by up to 0.24 eV in a test with a small gap, and by 0.03 or less in four others.", "barrier_eV": 0.47, "each_run_with_its_scf": ["30.2 minutes on 32 vCPUs, with 27 GiB", "31.8 minutes on 32 vCPUs, with 27 GiB"]}, {"method": "RPA+ on HSE06's orbitals", "program": "dft", "how": "HSE06's value, plus the change from HSE06 to exact exchange with random-phase correlation and a local short-range correction, evaluated once on HSE06's orbitals. That is for the whole cell of 96 sites at 500 eV, without the cores' correlation, at the one k-point (½, ½, 0).", "known_error": "It missed 5 measured barriers in oxides by 0.47 eV on average (at worst 1.16 too low). Other k-points moved its change by up to 0.05 eV in five hops in Si and Ge.", "barrier_eV": 0.47, "each_run_with_its_scf": ["37.6 minutes on 32 vCPUs, with 36 GiB", "40.9 minutes on 32 vCPUs, with 36 GiB"]}, {"method": "CCSD(T) embedded in RPA+", "program": "dft", "how": "The value in RPA+ on HSE06's orbitals, plus the change when coupled cluster with singles, doubles and perturbative triples replaces it for a region around the defect, in the same cell and at the same k-point. It keeps about 8 to 11 virtual natural orbitals for each occupied one, with an MP2 correction for more. The rest of the crystal stays in RPA+.", "known_error": "It missed 5 measured barriers in oxides by 0.46 eV on average (at worst 1.13 too low). A larger region or more virtual orbitals moved it by up to 0.03 eV in five simple closed-shell hops.", "why_null": "It wasn't run, since a region of whole shells, with all the nearest neighbours of the atoms that change, would have over about 48 occupied orbitals, the limit that was set for these machines' memory.", "barrier_eV": null}], "structures": {"about": "r²SCAN's places in the smaller cell, in Å, of the atoms near the change, at the minimum and then at the saddle, where like atoms are paired by nearness. The saddle needn't lie beside the minimum, so the arrows needn't show a single hop, and an atom's periodic image may be nearer to the guest than the place that is shown.", "unit_cell_ang": [[3.235, 0.0, 0.0], [-1.618, 2.802, 0.0], [0.0, 0.0, 5.211]], "supercell_ang": [[0.0, 0.0, 10.422], [0.0, 11.207, 0.0], [-9.705, -5.603, 0.0]], "atoms": ["Ag 0.00 0.00 0.00 → -0.27 0.72 -0.01", "O -0.73 2.31 1.02 → -0.71 2.29 1.56", "Zn -0.77 2.37 -1.01 → -0.79 2.41 -1.82", "O -0.76 4.21 -1.60 → -0.76 4.29 -1.71", "Zn -0.76 4.20 1.63 → -0.75 4.20 1.68", "O -2.38 1.37 -1.57 → -2.41 1.35 -1.69", "Zn -2.38 1.38 1.62 → -2.43 1.38 1.75", "O 0.84 1.40 -1.76 → 0.93 1.42 -1.88", "Zn 0.91 1.54 1.91 → 1.03 1.47 2.07", "O 0.86 -0.50 1.89 → 0.86 -0.45 1.56", "O -0.84 2.35 -4.19 → -0.83 2.35 -4.10", "O -0.79 -1.43 -1.76 → -0.80 -1.44 -1.69", "Zn 1.00 -0.58 -2.11 → 0.93 -0.57 -1.83", "Zn -0.88 -1.56 1.91 → -0.78 -1.48 1.75", "O -2.36 -0.53 1.02 → -2.38 -0.49 1.02", "Zn -0.85 2.36 4.26 → -0.84 2.36 4.21", "Zn -2.44 -0.52 -1.01 → -2.43 -0.52 -1.00", "Zn -0.76 4.22 -3.57 → -0.76 4.33 -3.74", "Zn -2.41 1.39 -3.54 → -2.50 1.33 -3.71", "O -0.76 4.19 3.59 → -0.76 4.24 3.70", "Zn 0.85 1.50 -3.82 → 0.91 1.40 -3.98", "O -2.40 1.38 3.59 → -2.44 1.36 3.74", "O 0.86 1.47 3.87 → 0.89 1.40 4.04", "O 2.45 2.31 1.01 → 2.46 2.30 1.03", "Zn -2.38 5.13 -0.97 → -2.37 5.13 -0.96", "Zn 0.86 5.13 -0.96 → 0.85 5.13 -0.96", "Zn 2.44 2.28 -0.98 → 2.45 2.30 -0.96", "O 0.86 5.12 1.00 → 0.84 5.12 1.00", "Zn -4.01 2.31 -0.97 → -3.98 2.30 -0.97", "O -2.38 5.11 1.00 → -2.36 5.11 1.00", "O -3.99 2.30 1.00 → -3.98 2.29 1.00"]}, "run_times": ["r²SCAN single point, in the DFT code, 2 runs (97 atoms): 11 to 12 s each on 16 vCPUs (AMD EPYC).", "HSE06 single point, in the DFT code, 2 runs (97 atoms): 61 to 66 s each on 16 vCPUs (AMD EPYC).", "RPA+ single point on r²SCAN's orbitals, in the DFT code, 2 runs (97 atoms): 1,813 to 1,909 s each on 32 vCPUs (AMD EPYC).", "RPA+ single point on HSE06's orbitals, in the DFT code, 2 runs (97 atoms): 2,260 to 2,456 s each on 32 vCPUs (AMD EPYC)."]}